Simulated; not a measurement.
{"material": "amorphous Tm₀.₇Al₀.₃O₁.₂₉N₀.₁₄ on GaN", "family": "amorphous insulators on GaN and silicon carbide", "design": {"channel": "GaN", "host": "Tm", "guest": "Al", "share": 0.3, "nitrogen": 0.1}, "what": "one periodic stack of amorphous Tm₀.₇Al₀.₃O₁.₂₉N₀.₁₄ and GaN(0001), with two interfaces", "formula": "Al14Ga120Tm32H18N128O66", "method": "Quenched from the melt with the learned potential PET-MAD, and partly relaxed in r²SCAN (our DFT code) with the channel's inner planes held. The barriers use this stack's line-up, HSE06 edges for the channel, and dielectric-dependent PBE0 edges for the vibrating glass. The channel is two mirrored halves, whose backs are capped with hydrogen and face each other across a gap.", "check_against_measurements": {"summary": "Barriers for holes were compared with 18 photoemission values from three groups, mostly of simple oxides on GaN. A change of insulator within one group's values was 0.63 eV off, against 1.03 eV for predicting no change, but among the metal oxides alone it was hardly better than predicting no change. Barriers for electrons failed the same check (1.6 eV off, no better than no change), and oxynitrides, the interface's own dipole and the other properties are unchecked.", "properties": {"barrier for holes": {"bar": "missed, with an error in a change of 0.63 eV, where 0.5 was allowed and predicting no change gives 1.03", "least_change_taken_as_resolved": "0.65 eV"}}, "failed": {"barrier for electrons": "an error in a change of 1.63 eV, against a bar of 0.50 and 1.60 for predicting no change"}}, "known_limit": "Against 12 measured cases on GaN and SiC, ten of this method's conduction edges were within about 0.8 eV, as often high as low. MgO's was about 3 eV too low, and that of an oxide of Al and Ti 1.5 eV too high. So a change in the barrier for electrons between insulators was no better than predicting none. Where our DFT code holds a lanthanide's 4f shell in the core, it uses pslibrary's PAW files with an added f projector. That projector was set by agreement with VASP, so a repeat in VASP isn't wholly independent.", "caveats": ["The learned potential treated Tm as Lu. DFT has Tm with its 4f shell in the core, so the edges leave out any 4f levels.", "By our own rule, a cell is partly crystallised if its cations' strongest Bragg peak is over half a perfect crystal's. Glassy ones have 0.15 to 0.4 of it, and some lie between.", "The hybrid's gaps of these glasses can miss those of real films by about 2 eV either way. Silica's is 9.9 eV against a measured 8.9 (Afanas'ev and Stesmans, 2000), and MgO's barriers on GaN are 2.3 eV for holes and 0.1 for electrons, against a measured 1.2 and 2.8 (Supardan and colleagues, 2019)."], "quench_ps": 13.8, "partly_crystallised": false, "strongest_bragg_peak_of_the_cations": 0.343, "barriers_ev": {"electrons": 1.347, "holes": 0.591}, "r2scan_gap_at_one_k_point_ev": 1.746, "largest_force_left_ev_angstrom": 0.414, "structure_from_learned_potential": {"lattice_angstrom": [[9.567, 5.524, 0.0], [-9.567, 5.524, 0.0], [0.0, 0.0, 44.836]], "sites_fractional": [["Ga", 0.9991, 0.5024, 0.6281], ["Ga", 0.1652, 0.8365, 0.6269], ["Ga", 0.9995, 0.9976, 0.6242], ["Ga", 0.1653, 0.3319, 0.6259], ["Ga", 0.3343, 0.6772, 0.6262], ["Ga", 0.3319, 0.1704, 0.625], ["Ga", 0.5064, 0.5035, 0.6263], ["Ga", 0.6685, 0.8374, 0.6232], ["Ga", 0.5065, 0.0033, 0.6276], ["Ga", 0.6717, 0.3372, 0.6246], ["Ga", 0.8337, 0.6679, 0.6247], ["Ga", 0.8379, 0.1709, 0.6238], ["N", 0.1653, 0.6688, 0.6125], ["N", 0.3356, 0.0022, 0.6131], ["N", 0.165, 0.1679, 0.6109], ["N", 0.3344, 0.5042, 0.6144], ["N", 0.5002, 0.8357, 0.6109], ["N", 0.5014, 0.3363, 0.6114], ["N", 0.6683, 0.6693, 0.6109], ["N", 0.8367, 0.0032, 0.6102], ["N", 0.6704, 0.1698, 0.6106], ["N", 0.8374, 0.5042, 0.6113], ["N", 0.9998, 0.8325, 0.6104], ["N", 0.004, 0.3396, 0.6119], ["Ga", 0.1659, 0.6667, 0.5685], ["Ga", 0.3338, 0.9999, 0.5686], ["Ga", 0.1665, 0.1668, 0.5674], ["Ga", 0.3337, 0.5009, 0.5687], ["Ga", 0.4995, 0.8338, 0.5675], ["Ga", 0.5003, 0.3338, 0.5678], ["Ga", 0.667, 0.6667, 0.5674], ["Ga", 0.8341, 0.0006, 0.567], ["Ga", 0.6666, 0.1666, 0.5676], ["Ga", 0.8344, 0.5005, 0.5678], ["Ga", 0.0003, 0.8329, 0.5674], ["Ga", 0.0007, 0.3347, 0.568], ["N", 0.0, 0.5, 0.5536], ["N", 0.1667, 0.8333, 0.5536], ["N", 0.0, 0.0, 0.5536], ["N", 0.1667, 0.3333, 0.5536], ["N", 0.3333, 0.6667, 0.5536], ["N", 0.3333, 0.1667, 0.5536], ["N", 0.5, 0.5, 0.5536], ["N", 0.6667, 0.8333, 0.5536], ["N", 0.5, 0.0, 0.5536], ["N", 0.6667, 0.3333, 0.5536], ["N", 0.8333, 0.6667, 0.5536], ["N", 0.8333, 0.1667, 0.5536], ["Ga", 0.0, 0.5, 0.5099], ["Ga", 0.1667, 0.8333, 0.5099], ["Ga", 0.0, 0.0, 0.5099], ["Ga", 0.1667, 0.3333, 0.5099], ["Ga", 0.3333, 0.6667, 0.5099], ["Ga", 0.3333, 0.1667, 0.5099], ["Ga", 0.5, 0.5, 0.5099], ["Ga", 0.6667, 0.8333, 0.5099], ["Ga", 0.5, 0.0, 0.5099], ["Ga", 0.6667, 0.3333, 0.5099], ["Ga", 0.8333, 0.6667, 0.5099], ["Ga", 0.8333, 0.1667, 0.5099], ["N", 0.1667, 0.6667, 0.4956], ["N", 0.3333, 1.0, 0.4956], ["N", 0.1667, 0.1667, 0.4956], ["N", 0.3333, 0.5, 0.4956], ["N", 0.5, 0.8333, 0.4956], ["N", 0.5, 0.3333, 0.4956], ["N", 0.6667, 0.6667, 0.4956], ["N", 0.8333, 1.0, 0.4956], ["N", 0.6667, 0.1667, 0.4956], ["N", 0.8333, 0.5, 0.4956], ["N", 0.0, 0.8333, 0.4956], ["N", 1.0, 0.3333, 0.4956], ["Ga", 0.1667, 0.6667, 0.452], ["Ga", 0.3333, 1.0, 0.452], ["Ga", 0.1667, 0.1667, 0.452], ["Ga", 0.3333, 0.5, 0.452], ["Ga", 0.5, 0.8333, 0.452], ["Ga", 0.5, 0.3333, 0.452], ["Ga", 0.6667, 0.6667, 0.452], ["Ga", 0.8333, 1.0, 0.452], ["Ga", 0.6667, 0.1667, 0.452], ["Ga", 0.8333, 0.5, 0.452], ["Ga", 0.0, 0.8333, 0.452], ["Ga", 1.0, 0.3333, 0.452], ["N", 0.0, 0.5, 0.4377], ["N", 0.1667, 0.8333, 0.4377], ["N", 0.0, 0.0, 0.4377], ["N", 0.1667, 0.3333, 0.4377], ["N", 0.3333, 0.6667, 0.4377], ["N", 0.3333, 0.1667, 0.4377], ["N", 0.5, 0.5, 0.4377], ["N", 0.6667, 0.8333, 0.4377], ["N", 0.5, 0.0, 0.4377], ["N", 0.6667, 0.3333, 0.4377], ["N", 0.8333, 0.6667, 0.4377], ["N", 0.8333, 0.1667, 0.4377], ["Ga", 0.0, 0.5, 0.3941], ["Ga", 0.1667, 0.8333, 0.3941], ["Ga", 0.0, 0.0, 0.3941], ["Ga", 0.1667, 0.3333, 0.3941], ["Ga", 0.3333, 0.6667, 0.3941], ["Ga", 0.3333, 0.1667, 0.3941], ["Ga", 0.5, 0.5, 0.3941], ["Ga", 0.6667, 0.8333, 0.3941], ["Ga", 0.5, 0.0, 0.3941], ["Ga", 0.6667, 0.3333, 0.3941], ["Ga", 0.8333, 0.6667, 0.3941], ["Ga", 0.8333, 0.1667, 0.3941], ["N", 0.1667, 0.6667, 0.3798], ["N", 0.3333, 1.0, 0.3798], ["N", 0.1667, 0.1667, 0.3798], ["N", 0.3333, 0.5, 0.3798], ["N", 0.5, 0.8333, 0.3798], ["N", 0.5, 0.3333, 0.3798], ["N", 0.6667, 0.6667, 0.3798], ["N", 0.8333, 1.0, 0.3798], ["N", 0.6667, 0.1667, 0.3798], ["N", 0.8333, 0.5, 0.3798], ["N", 0.0, 0.8333, 0.3798], ["N", 1.0, 0.3333, 0.3798], ["H", 0.3333, 1.0, 0.357], ["H", 0.1667, 0.1667, 0.357], ["H", 0.3333, 0.5, 0.357], ["H", 0.5, 0.8333, 0.357], ["H", 0.6667, 0.6667, 0.357], ["H", 0.6667, 0.1667, 0.357], ["H", 0.8333, 0.5, 0.357], ["H", 0.0, 0.8333, 0.357], ["H", 1.0, 0.3333, 0.357], ["Ga", 0.9957, 0.4949, 0.0011], ["Ga", 0.1628, 0.8307, 0.0001], ["Ga", 0.9996, 0.9983, 0.0014], ["Ga", 0.1627, 0.3325, 0.0012], ["Ga", 0.3348, 0.6662, 0.0006], ["Ga", 0.3266, 0.1641, 0.9982], ["Ga", 0.4978, 0.4986, 0.9995], ["Ga", 0.6642, 0.8317, 0.004], ["Ga", 0.4982, 0.9998, 0.0012], ["Ga", 0.6631, 0.3331, 0.9997], ["Ga", 0.8319, 0.6637, 0.9986], ["Ga", 0.8323, 0.1673, 0.003], ["N", 0.1646, 0.6644, 0.0134], ["N", 0.3277, 0.999, 0.0139], ["N", 0.1642, 0.166, 0.0142], ["N", 0.3319, 0.4982, 0.0143], ["N", 0.4981, 0.834, 0.0159], ["N", 0.4932, 0.3298, 0.0136], ["N", 0.6654, 0.6625, 0.0142], ["N", 0.834, 0.0002, 0.0157], ["N", 0.6652, 0.1677, 0.0145], ["N", 0.8306, 0.4979, 0.0144], ["N", 0.9968, 0.83, 0.014], ["N", 0.9987, 0.3328, 0.016], ["Ga", 0.1666, 0.6666, 0.0577], ["Ga", 0.3323, 0.0003, 0.0577], ["Ga", 0.1671, 0.1667, 0.058], ["Ga", 0.3337, 0.4999, 0.0579], ["Ga", 0.4994, 0.8336, 0.0588], ["Ga", 0.4988, 0.3326, 0.0575], ["Ga", 0.6668, 0.6651, 0.058], ["Ga", 0.8341, 0.0003, 0.0589], ["Ga", 0.6663, 0.1672, 0.0582], ["Ga", 0.8328, 0.4997, 0.0578], ["Ga", 0.9993, 0.8324, 0.0579], ["Ga", 0.0004, 0.3337, 0.0589], ["N", 0.0, 0.5, 0.0722], ["N", 0.1667, 0.8333, 0.0722], ["N", 0.0, 0.0, 0.0722], ["N", 0.1667, 0.3333, 0.0722], ["N", 0.3333, 0.6667, 0.0722], ["N", 0.3333, 0.1667, 0.0722], ["N", 0.5, 0.5, 0.0722], ["N", 0.6667, 0.8333, 0.0722], ["N", 0.5, 0.0, 0.0722], ["N", 0.6667, 0.3333, 0.0722], ["N", 0.8333, 0.6667, 0.0722], ["N", 0.8333, 0.1667, 0.0722], ["Ga", 0.0, 0.5, 0.1158], ["Ga", 0.1667, 0.8333, 0.1158], ["Ga", 0.0, 0.0, 0.1158], ["Ga", 0.1667, 0.3333, 0.1158], ["Ga", 0.3333, 0.6667, 0.1158], ["Ga", 0.3333, 0.1667, 0.1158], ["Ga", 0.5, 0.5, 0.1158], ["Ga", 0.6667, 0.8333, 0.1158], ["Ga", 0.5, 0.0, 0.1158], ["Ga", 0.6667, 0.3333, 0.1158], ["Ga", 0.8333, 0.6667, 0.1158], ["Ga", 0.8333, 0.1667, 0.1158], ["N", 0.1667, 0.6667, 0.1301], ["N", 0.3333, 1.0, 0.1301], ["N", 0.1667, 0.1667, 0.1301], ["N", 0.3333, 0.5, 0.1301], ["N", 0.5, 0.8333, 0.1301], ["N", 0.5, 0.3333, 0.1301], ["N", 0.6667, 0.6667, 0.1301], ["N", 0.8333, 1.0, 0.1301], ["N", 0.6667, 0.1667, 0.1301], ["N", 0.8333, 0.5, 0.1301], ["N", 0.0, 0.8333, 0.1301], ["N", 1.0, 0.3333, 0.1301], ["Ga", 0.1667, 0.6667, 0.1738], ["Ga", 0.3333, 1.0, 0.1738], ["Ga", 0.1667, 0.1667, 0.1738], ["Ga", 0.3333, 0.5, 0.1738], ["Ga", 0.5, 0.8333, 0.1738], ["Ga", 0.5, 0.3333, 0.1738], ["Ga", 0.6667, 0.6667, 0.1738], ["Ga", 0.8333, 1.0, 0.1738], ["Ga", 0.6667, 0.1667, 0.1738], ["Ga", 0.8333, 0.5, 0.1738], ["Ga", 0.0, 0.8333, 0.1738], ["Ga", 1.0, 0.3333, 0.1738], ["N", 0.0, 0.5, 0.1881], ["N", 0.1667, 0.8333, 0.1881], ["N", 0.0, 0.0, 0.1881], ["N", 0.1667, 0.3333, 0.1881], ["N", 0.3333, 0.6667, 0.1881], ["N", 0.3333, 0.1667, 0.1881], ["N", 0.5, 0.5, 0.1881], ["N", 0.6667, 0.8333, 0.1881], ["N", 0.5, 0.0, 0.1881], ["N", 0.6667, 0.3333, 0.1881], ["N", 0.8333, 0.6667, 0.1881], ["N", 0.8333, 0.1667, 0.1881], ["Ga", 0.0, 0.5, 0.2317], ["Ga", 0.1667, 0.8333, 0.2317], ["Ga", 0.0, 0.0, 0.2317], ["Ga", 0.1667, 0.3333, 0.2317], ["Ga", 0.3333, 0.6667, 0.2317], ["Ga", 0.3333, 0.1667, 0.2317], ["Ga", 0.5, 0.5, 0.2317], ["Ga", 0.6667, 0.8333, 0.2317], ["Ga", 0.5, 0.0, 0.2317], ["Ga", 0.6667, 0.3333, 0.2317], ["Ga", 0.8333, 0.6667, 0.2317], ["Ga", 0.8333, 0.1667, 0.2317], ["N", 0.1667, 0.6667, 0.246], ["N", 0.3333, 1.0, 0.246], ["N", 0.1667, 0.1667, 0.246], ["N", 0.3333, 0.5, 0.246], ["N", 0.5, 0.8333, 0.246], ["N", 0.5, 0.3333, 0.246], ["N", 0.6667, 0.6667, 0.246], ["N", 0.8333, 1.0, 0.246], ["N", 0.6667, 0.1667, 0.246], ["N", 0.8333, 0.5, 0.246], ["N", 0.0, 0.8333, 0.246], ["N", 1.0, 0.3333, 0.246], ["H", 0.3333, 1.0, 0.2687], ["H", 0.1667, 0.1667, 0.2687], ["H", 0.3333, 0.5, 0.2687], ["H", 0.5, 0.8333, 0.2687], ["H", 0.6667, 0.6667, 0.2687], ["H", 0.6667, 0.1667, 0.2687], ["H", 0.8333, 0.5, 0.2687], ["H", 0.0, 0.8333, 0.2687], ["H", 1.0, 0.3333, 0.2687], ["O", 0.3259, 0.1855, 0.6662], ["Tm", 0.982, 0.3199, 0.6972], ["O", 0.8579, 0.1632, 0.9615], ["O", 0.2772, 0.1771, 0.7388], ["O", 0.2988, 0.1583, 0.9558], ["O", 0.1996, 0.2455, 0.8874], ["Al", 0.1459, 0.1921, 0.7644], ["O", 0.1836, 0.6662, 0.9081], ["O", 0.5177, 0.8679, 0.9069], ["O", 0.1466, 0.3345, 0.9598], ["Al", 0.3516, 0.2413, 0.8723], ["N", 0.0967, 0.8167, 0.8212], ["Tm", 0.4251, 0.1417, 0.8156], ["O", 0.401, 0.446, 0.7556], ["N", 0.1449, 0.341, 0.7829], ["Tm", 0.9325, 0.7833, 0.7523], ["Al", 0.459, 0.326, 0.7477], ["O", 0.1644, 0.321, 0.6689], ["Al", 0.6661, 0.0327, 0.9014], ["Tm", 0.2369, 0.54, 0.759], ["Tm", 0.7849, 0.883, 0.8731], ["O", 0.711, 0.6146, 0.7329], ["O", 0.4271, 0.0421, 0.7723], ["O", 0.3265, 0.6921, 0.6694], ["O", 0.2579, 0.1806, 0.7985], ["O", 0.9904, 0.4917, 0.6701], ["O", 0.8559, 0.1616, 0.6654], ["O", 0.6769, 0.3462, 0.665], ["O", 0.2787, 0.7432, 0.7387], ["Tm", 0.6462, 0.0288, 0.8244], ["Tm", 0.5213, 0.5653, 0.8653], ["O", 0.6378, 0.3367, 0.9594], ["O", 0.0144, 0.9765, 0.665], ["O", 0.0111, 0.793, 0.894], ["Tm", 0.0861, 0.0067, 0.8203], ["O", 0.0017, 0.3201, 0.8457], ["Tm", 0.8189, 0.3182, 0.8739], ["Al", 0.4295, 0.7355, 0.8258], ["Al", 0.0247, 0.2112, 0.8736], ["O", 0.1057, 0.5813, 0.7911], ["O", 0.4978, 0.508, 0.9571], ["O", 0.5294, 0.3137, 0.783], ["Al", 0.3045, 0.0285, 0.7443], ["O", 0.4825, 0.0069, 0.9611], ["Tm", 0.242, 0.8629, 0.8627], ["O", 0.4621, 0.3171, 0.9058], ["O", 0.3132, 0.9861, 0.908], ["O", 0.6845, 0.8632, 0.6643], ["Tm", 0.1911, 0.5156, 0.8794], ["Tm", 0.4941, 0.1749, 0.685], ["O", 0.8157, 0.41, 0.7858], ["Al", 0.8866, 0.6534, 0.8706], ["Tm", 0.3391, 0.8307, 0.9344], ["Tm", 0.3571, 0.4057, 0.8063], ["O", 0.0355, 0.1836, 0.7282], ["O", 0.6442, 0.2263, 0.8328], ["Al", 0.0479, 0.6334, 0.8232], ["Al", 0.8358, 0.9985, 0.9506], ["O", 0.2765, 0.0758, 0.8534], ["N", 0.4687, 0.3637, 0.8444], ["Tm", 0.4513, 0.8623, 0.707], ["Tm", 0.678, 0.245, 0.7576], ["O", 0.3784, 0.5359, 0.9023], ["Al", 0.9814, 0.8151, 0.6844], ["Tm", 0.2679, 0.8183, 0.7846], ["Tm", 0.571, 0.6534, 0.7584], ["Tm", 0.4924, 0.1649, 0.9326], ["Tm", 0.998, 0.6248, 0.9313], ["N", 0.4129, 0.9, 0.8281], ["O", 0.1479, 0.8206, 0.9574], ["O", 0.7472, 0.0778, 0.8658], ["Tm", 0.3395, 0.5209, 0.6858], ["N", 0.6182, 0.8082, 0.8384], ["O", 0.9824, 0.4631, 0.9599], ["O", 0.4923, 0.6819, 0.7168], ["O", 0.1664, 0.6478, 0.8507], ["Tm", 0.14, 0.6659, 0.6977], ["O", 0.8864, 0.5286, 0.8433], ["Al", 0.7032, 0.0208, 0.6786], ["O", 0.794, 0.7101, 0.8464], ["O", 0.6863, 0.8508, 0.9635], ["Tm", 0.6677, 0.5026, 0.9308], ["O", 0.8438, 0.3413, 0.7255], ["O", 0.9069, 0.8842, 0.7155], ["O", 0.9732, 0.6859, 0.7146], ["O", 0.5939, 0.5738, 0.8036], ["O", 0.5218, 0.533, 0.6677], ["O", 0.7646, 0.8184, 0.7791], ["O", 0.824, 0.5134, 0.8984], ["O", 0.1709, 0.4899, 0.7146], ["Tm", 0.9636, 0.3383, 0.7995], ["O", 0.9866, 0.9918, 0.9591], ["Tm", 0.1308, 0.9679, 0.9294], ["Tm", 0.6843, 0.4365, 0.8159], ["N", 0.5753, 0.3063, 0.7236], ["O", 0.9778, 0.0459, 0.8563], ["O", 0.4128, 0.6898, 0.7868], ["O", 0.0091, 0.0237, 0.7764], ["O", 0.3651, 0.6847, 0.9605], ["Tm", 0.1482, 0.1416, 0.6921], ["Al", 0.7091, 0.7449, 0.815], ["Al", 0.9921, 0.321, 0.9434], ["O", 0.6718, 0.6765, 0.9013], ["O", 0.3516, 0.5593, 0.8411], ["O", 0.13, 0.8142, 0.6677], ["O", 0.8386, 0.645, 0.9576], ["N", 0.9979, 0.3243, 0.9027], ["N", 0.542, 0.015, 0.6686], ["Tm", 0.5329, 0.7055, 0.9327], ["O", 0.6645, 0.1868, 0.907], ["O", 0.6802, 0.9887, 0.7184], ["Tm", 0.6795, 0.7087, 0.692], ["O", 0.7982, 0.9926, 0.9133], ["Tm", 0.309, 0.3526, 0.9312], ["Tm", 0.8448, 0.0233, 0.75], ["Tm", 0.7762, 0.4728, 0.7025], ["O", 0.8287, 0.6755, 0.667], ["O", 0.3564, 0.992, 0.7112], ["O", 0.7803, 0.1277, 0.784], ["O", 0.1521, 0.8919, 0.7588]]}, "structure_after_r2scan": {"lattice_angstrom": [[9.567, 5.524, 0.0], [-9.567, 5.524, 0.0], [0.0, 0.0, 44.836]], "sites_fractional": [["Ga", 0.9989, 0.4977, 0.6281], ["Ga", 0.1672, 0.8325, 0.6259], ["Ga", 0.9993, 0.9945, 0.6235], ["Ga", 0.1647, 0.3268, 0.6267], ["Ga", 0.3347, 0.6716, 0.6265], ["Ga", 0.3314, 0.1664, 0.6254], ["Ga", 0.5056, 0.5, 0.6257], ["Ga", 0.6691, 0.8348, 0.6228], ["Ga", 0.5077, 0.001, 0.628], ["Ga", 0.67, 0.3326, 0.6236], ["Ga", 0.8349, 0.6657, 0.625], ["Ga", 0.8375, 0.1675, 0.6236], ["N", 0.1659, 0.664, 0.6123], ["N", 0.3368, 0.9995, 0.6128], ["N", 0.1657, 0.1649, 0.6107], ["N", 0.3337, 0.4996, 0.6139], ["N", 0.4999, 0.8321, 0.611], ["N", 0.5002, 0.3328, 0.611], ["N", 0.6695, 0.667, 0.6109], ["N", 0.8363, 0.0004, 0.6097], ["N", 0.6705, 0.1663, 0.6102], ["N", 0.8375, 0.5015, 0.6113], ["N", 0.0009, 0.8287, 0.61], ["N", 0.0042, 0.3359, 0.6119], ["Ga", 0.1661, 0.666, 0.5686], ["Ga", 0.3342, 0.9998, 0.5688], ["Ga", 0.1668, 0.1669, 0.5676], ["Ga", 0.3332, 0.5001, 0.5689], ["Ga", 0.4993, 0.8336, 0.5678], ["Ga", 0.4998, 0.3332, 0.5678], ["Ga", 0.6673, 0.6665, 0.5675], ["Ga", 0.8341, 0.0004, 0.567], ["Ga", 0.6666, 0.166, 0.5675], ["Ga", 0.8347, 0.5006, 0.568], ["Ga", 0.0002, 0.8324, 0.5673], ["Ga", 0.001, 0.3345, 0.5682], ["N", 0.0, 0.5, 0.5536], ["N", 0.1667, 0.8333, 0.5536], ["N", 0.0, 0.0, 0.5536], ["N", 0.1667, 0.3333, 0.5536], ["N", 0.3333, 0.6667, 0.5536], ["N", 0.3333, 0.1667, 0.5536], ["N", 0.5, 0.5, 0.5536], ["N", 0.6667, 0.8333, 0.5536], ["N", 0.5, 0.0, 0.5536], ["N", 0.6667, 0.3333, 0.5536], ["N", 0.8333, 0.6667, 0.5536], ["N", 0.8333, 0.1667, 0.5536], ["Ga", 0.0, 0.5, 0.5099], ["Ga", 0.1667, 0.8333, 0.5099], ["Ga", 0.0, 0.0, 0.5099], ["Ga", 0.1667, 0.3333, 0.5099], ["Ga", 0.3333, 0.6667, 0.5099], ["Ga", 0.3333, 0.1667, 0.5099], ["Ga", 0.5, 0.5, 0.5099], ["Ga", 0.6667, 0.8333, 0.5099], ["Ga", 0.5, 0.0, 0.5099], ["Ga", 0.6667, 0.3333, 0.5099], ["Ga", 0.8333, 0.6667, 0.5099], ["Ga", 0.8333, 0.1667, 0.5099], ["N", 0.1667, 0.6667, 0.4956], ["N", 0.3333, 1.0, 0.4956], ["N", 0.1667, 0.1667, 0.4956], ["N", 0.3333, 0.5, 0.4956], ["N", 0.5, 0.8333, 0.4956], ["N", 0.5, 0.3333, 0.4956], ["N", 0.6667, 0.6667, 0.4956], ["N", 0.8333, 1.0, 0.4956], ["N", 0.6667, 0.1667, 0.4956], ["N", 0.8333, 0.5, 0.4956], ["N", 0.0, 0.8333, 0.4956], ["N", 1.0, 0.3333, 0.4956], ["Ga", 0.1667, 0.6667, 0.452], ["Ga", 0.3333, 1.0, 0.452], ["Ga", 0.1667, 0.1667, 0.452], ["Ga", 0.3333, 0.5, 0.452], ["Ga", 0.5, 0.8333, 0.452], ["Ga", 0.5, 0.3333, 0.452], ["Ga", 0.6667, 0.6667, 0.452], ["Ga", 0.8333, 1.0, 0.452], ["Ga", 0.6667, 0.1667, 0.452], ["Ga", 0.8333, 0.5, 0.452], ["Ga", 0.0, 0.8333, 0.452], ["Ga", 1.0, 0.3333, 0.452], ["N", 0.0, 0.5, 0.4377], ["N", 0.1667, 0.8333, 0.4377], ["N", 0.0, 0.0, 0.4377], ["N", 0.1667, 0.3333, 0.4377], ["N", 0.3333, 0.6667, 0.4377], ["N", 0.3333, 0.1667, 0.4377], ["N", 0.5, 0.5, 0.4377], ["N", 0.6667, 0.8333, 0.4377], ["N", 0.5, 0.0, 0.4377], ["N", 0.6667, 0.3333, 0.4377], ["N", 0.8333, 0.6667, 0.4377], ["N", 0.8333, 0.1667, 0.4377], ["Ga", 0.0, 0.5, 0.3941], ["Ga", 0.1667, 0.8333, 0.3941], ["Ga", 0.0, 0.0, 0.3941], ["Ga", 0.1667, 0.3333, 0.3941], ["Ga", 0.3333, 0.6667, 0.3941], ["Ga", 0.3333, 0.1667, 0.3941], ["Ga", 0.5, 0.5, 0.3941], ["Ga", 0.6667, 0.8333, 0.3941], ["Ga", 0.5, 0.0, 0.3941], ["Ga", 0.6667, 0.3333, 0.3941], ["Ga", 0.8333, 0.6667, 0.3941], ["Ga", 0.8333, 0.1667, 0.3941], ["N", 0.1667, 0.6667, 0.3798], ["N", 0.3333, 1.0, 0.3798], ["N", 0.1667, 0.1667, 0.3798], ["N", 0.3333, 0.5, 0.3798], ["N", 0.5, 0.8333, 0.3798], ["N", 0.5, 0.3333, 0.3798], ["N", 0.6667, 0.6667, 0.3798], ["N", 0.8333, 1.0, 0.3798], ["N", 0.6667, 0.1667, 0.3798], ["N", 0.8333, 0.5, 0.3798], ["N", 0.0, 0.8333, 0.3798], ["N", 1.0, 0.3333, 0.3798], ["H", 0.3333, 1.0, 0.357], ["H", 0.1667, 0.1667, 0.357], ["H", 0.3333, 0.5, 0.357], ["H", 0.5, 0.8333, 0.357], ["H", 0.6667, 0.6667, 0.357], ["H", 0.6667, 0.1667, 0.357], ["H", 0.8333, 0.5, 0.357], ["H", 0.0, 0.8333, 0.357], ["H", 1.0, 0.3333, 0.357], ["Ga", 0.9944, 0.4957, 0.0], ["Ga", 0.1599, 0.8323, 0.9991], ["Ga", 0.9973, 0.9992, 0.0007], ["Ga", 0.1611, 0.3325, 0.0015], ["Ga", 0.3313, 0.6656, 0.0003], ["Ga", 0.3256, 0.1648, 0.9981], ["Ga", 0.4966, 0.499, 0.9992], ["Ga", 0.6622, 0.8318, 0.0041], ["Ga", 0.4953, 0.9987, 0.0011], ["Ga", 0.662, 0.3333, 0.9994], ["Ga", 0.8299, 0.6633, 0.9987], ["Ga", 0.8303, 0.1676, 0.0028], ["N", 0.162, 0.6658, 0.0132], ["N", 0.3255, 0.999, 0.0139], ["N", 0.1625, 0.1657, 0.0144], ["N", 0.3308, 0.4988, 0.0143], ["N", 0.4954, 0.833, 0.0158], ["N", 0.4927, 0.3307, 0.0136], ["N", 0.6639, 0.6629, 0.0143], ["N", 0.8323, 0.0008, 0.0157], ["N", 0.6629, 0.1669, 0.0144], ["N", 0.8299, 0.4977, 0.0143], ["N", 0.9948, 0.8312, 0.0138], ["N", 0.9966, 0.3337, 0.0158], ["Ga", 0.166, 0.6668, 0.0573], ["Ga", 0.3318, 0.0002, 0.0574], ["Ga", 0.1668, 0.1665, 0.0578], ["Ga", 0.3337, 0.5001, 0.0578], ["Ga", 0.4989, 0.8335, 0.0586], ["Ga", 0.4986, 0.3327, 0.0572], ["Ga", 0.6666, 0.665, 0.0579], ["Ga", 0.8341, 0.0005, 0.0587], ["Ga", 0.6659, 0.1671, 0.058], ["Ga", 0.8329, 0.4996, 0.0576], ["Ga", 0.9992, 0.8327, 0.0576], ["Ga", 1.0, 0.334, 0.0586], ["N", 0.0, 0.5, 0.0722], ["N", 0.1667, 0.8333, 0.0722], ["N", 0.0, 0.0, 0.0722], ["N", 0.1667, 0.3333, 0.0722], ["N", 0.3333, 0.6667, 0.0722], ["N", 0.3333, 0.1667, 0.0722], ["N", 0.5, 0.5, 0.0722], ["N", 0.6667, 0.8333, 0.0722], ["N", 0.5, 0.0, 0.0722], ["N", 0.6667, 0.3333, 0.0722], ["N", 0.8333, 0.6667, 0.0722], ["N", 0.8333, 0.1667, 0.0722], ["Ga", 0.0, 0.5, 0.1158], ["Ga", 0.1667, 0.8333, 0.1158], ["Ga", 0.0, 0.0, 0.1158], ["Ga", 0.1667, 0.3333, 0.1158], ["Ga", 0.3333, 0.6667, 0.1158], ["Ga", 0.3333, 0.1667, 0.1158], ["Ga", 0.5, 0.5, 0.1158], ["Ga", 0.6667, 0.8333, 0.1158], ["Ga", 0.5, 0.0, 0.1158], ["Ga", 0.6667, 0.3333, 0.1158], ["Ga", 0.8333, 0.6667, 0.1158], ["Ga", 0.8333, 0.1667, 0.1158], ["N", 0.1667, 0.6667, 0.1301], ["N", 0.3333, 1.0, 0.1301], ["N", 0.1667, 0.1667, 0.1301], ["N", 0.3333, 0.5, 0.1301], ["N", 0.5, 0.8333, 0.1301], ["N", 0.5, 0.3333, 0.1301], ["N", 0.6667, 0.6667, 0.1301], ["N", 0.8333, 1.0, 0.1301], ["N", 0.6667, 0.1667, 0.1301], ["N", 0.8333, 0.5, 0.1301], ["N", 0.0, 0.8333, 0.1301], ["N", 1.0, 0.3333, 0.1301], ["Ga", 0.1667, 0.6667, 0.1738], ["Ga", 0.3333, 1.0, 0.1738], ["Ga", 0.1667, 0.1667, 0.1738], ["Ga", 0.3333, 0.5, 0.1738], ["Ga", 0.5, 0.8333, 0.1738], ["Ga", 0.5, 0.3333, 0.1738], ["Ga", 0.6667, 0.6667, 0.1738], ["Ga", 0.8333, 1.0, 0.1738], ["Ga", 0.6667, 0.1667, 0.1738], ["Ga", 0.8333, 0.5, 0.1738], ["Ga", 0.0, 0.8333, 0.1738], ["Ga", 1.0, 0.3333, 0.1738], ["N", 0.0, 0.5, 0.1881], ["N", 0.1667, 0.8333, 0.1881], ["N", 0.0, 0.0, 0.1881], ["N", 0.1667, 0.3333, 0.1881], ["N", 0.3333, 0.6667, 0.1881], ["N", 0.3333, 0.1667, 0.1881], ["N", 0.5, 0.5, 0.1881], ["N", 0.6667, 0.8333, 0.1881], ["N", 0.5, 0.0, 0.1881], ["N", 0.6667, 0.3333, 0.1881], ["N", 0.8333, 0.6667, 0.1881], ["N", 0.8333, 0.1667, 0.1881], ["Ga", 0.0, 0.5, 0.2317], ["Ga", 0.1667, 0.8333, 0.2317], ["Ga", 0.0, 0.0, 0.2317], ["Ga", 0.1667, 0.3333, 0.2317], ["Ga", 0.3333, 0.6667, 0.2317], ["Ga", 0.3333, 0.1667, 0.2317], ["Ga", 0.5, 0.5, 0.2317], ["Ga", 0.6667, 0.8333, 0.2317], ["Ga", 0.5, 0.0, 0.2317], ["Ga", 0.6667, 0.3333, 0.2317], ["Ga", 0.8333, 0.6667, 0.2317], ["Ga", 0.8333, 0.1667, 0.2317], ["N", 0.1667, 0.6667, 0.246], ["N", 0.3333, 1.0, 0.246], ["N", 0.1667, 0.1667, 0.246], ["N", 0.3333, 0.5, 0.246], ["N", 0.5, 0.8333, 0.246], ["N", 0.5, 0.3333, 0.246], ["N", 0.6667, 0.6667, 0.246], ["N", 0.8333, 1.0, 0.246], ["N", 0.6667, 0.1667, 0.246], ["N", 0.8333, 0.5, 0.246], ["N", 0.0, 0.8333, 0.246], ["N", 1.0, 0.3333, 0.246], ["H", 0.3333, 1.0, 0.2687], ["H", 0.1667, 0.1667, 0.2687], ["H", 0.3333, 0.5, 0.2687], ["H", 0.5, 0.8333, 0.2687], ["H", 0.6667, 0.6667, 0.2687], ["H", 0.6667, 0.1667, 0.2687], ["H", 0.8333, 0.5, 0.2687], ["H", 0.0, 0.8333, 0.2687], ["H", 1.0, 0.3333, 0.2687], ["O", 0.3241, 0.1744, 0.6663], ["Tm", 0.9831, 0.3039, 0.6982], ["O", 0.8525, 0.1641, 0.9612], ["O", 0.2813, 0.1746, 0.7406], ["O", 0.3009, 0.1619, 0.9562], ["O", 0.1945, 0.2107, 0.8913], ["Al", 0.1416, 0.175, 0.7668], ["O", 0.1711, 0.6813, 0.9016], ["O", 0.4993, 0.8642, 0.9058], ["O", 0.1435, 0.3325, 0.9606], ["Al", 0.3545, 0.2284, 0.8732], ["N", 0.0689, 0.7889, 0.8377], ["Tm", 0.4447, 0.1419, 0.8168], ["O", 0.4036, 0.4536, 0.7557], ["N", 0.1316, 0.3246, 0.7827], ["Tm", 0.9641, 0.7877, 0.7516], ["Al", 0.46, 0.3321, 0.7485], ["O", 0.1628, 0.3113, 0.6689], ["Al", 0.6568, 0.0194, 0.8975], ["Tm", 0.2358, 0.5247, 0.76], ["Tm", 0.8007, 0.8556, 0.8783], ["O", 0.7473, 0.6966, 0.7361], ["O", 0.454, 0.0506, 0.7708], ["O", 0.3276, 0.6788, 0.6691], ["O", 0.2539, 0.1691, 0.7992], ["O", 0.9881, 0.4816, 0.67], ["O", 0.8555, 0.1554, 0.6647], ["O", 0.6728, 0.3359, 0.6636], ["O", 0.2892, 0.737, 0.7382], ["Tm", 0.6601, 0.0094, 0.823], ["Tm", 0.5159, 0.5464, 0.8683], ["O", 0.6399, 0.3344, 0.9592], ["O", 0.0078, 0.9664, 0.6632], ["O", 0.9749, 0.8059, 0.8968], ["Tm", 0.091, 0.9927, 0.8228], ["O", 0.0198, 0.3198, 0.847], ["Tm", 0.8185, 0.309, 0.8727], ["Al", 0.4128, 0.715, 0.8312], ["Al", 0.0238, 0.1992, 0.8744], ["O", 0.1131, 0.5881, 0.7904], ["O", 0.4958, 0.5082, 0.9571], ["O", 0.5292, 0.3166, 0.7837], ["Al", 0.3111, 0.0284, 0.7475], ["O", 0.4751, 0.0012, 0.961], ["Tm", 0.27, 0.8692, 0.8648], ["O", 0.4677, 0.3233, 0.9058], ["O", 0.3106, 0.9926, 0.9083], ["O", 0.6868, 0.8582, 0.6638], ["Tm", 0.1867, 0.509, 0.8782], ["Tm", 0.4939, 0.1739, 0.687], ["O", 0.8208, 0.4271, 0.7836], ["Al", 0.9207, 0.6681, 0.8658], ["Tm", 0.3261, 0.8289, 0.9346], ["Tm", 0.3633, 0.3953, 0.8071], ["O", 0.0276, 0.1689, 0.7285], ["O", 0.6678, 0.2341, 0.8307], ["Al", 0.0748, 0.6364, 0.8248], ["Al", 0.8264, 0.9981, 0.9502], ["O", 0.2841, 0.0677, 0.8525], ["N", 0.4725, 0.349, 0.8445], ["Tm", 0.4561, 0.8573, 0.7067], ["Tm", 0.6793, 0.2543, 0.7586], ["O", 0.3631, 0.5287, 0.9033], ["Al", 0.9968, 0.8132, 0.683], ["Tm", 0.3129, 0.8204, 0.7834], ["Tm", 0.5732, 0.671, 0.7605], ["Tm", 0.4946, 0.1634, 0.9326], ["Tm", 0.991, 0.631, 0.9303], ["N", 0.4318, 0.9151, 0.8276], ["O", 0.1413, 0.8255, 0.9565], ["O", 0.7569, 0.0803, 0.8645], ["Tm", 0.3392, 0.5066, 0.6875], ["N", 0.5993, 0.779, 0.8469], ["O", 0.9854, 0.4685, 0.9585], ["O", 0.4918, 0.6741, 0.7161], ["O", 0.2306, 0.6668, 0.8441], ["Tm", 0.1447, 0.6555, 0.6977], ["O", 0.9164, 0.5107, 0.843], ["Al", 0.7056, 0.0152, 0.6787], ["O", 0.7776, 0.6751, 0.8461], ["O", 0.6773, 0.8515, 0.9637], ["Tm", 0.6673, 0.5011, 0.9299], ["O", 0.8285, 0.3161, 0.7226], ["O", 0.0161, 0.9163, 0.7153], ["O", 0.9744, 0.6663, 0.715], ["O", 0.6008, 0.5745, 0.8011], ["O", 0.5218, 0.528, 0.6666], ["O", 0.7242, 0.8542, 0.7892], ["O", 0.8334, 0.5227, 0.8959], ["O", 0.1676, 0.4806, 0.7152], ["Tm", 0.9619, 0.3452, 0.8017], ["O", 0.9803, 0.9953, 0.9587], ["Tm", 0.1249, 0.9806, 0.9268], ["Tm", 0.6972, 0.446, 0.8172], ["N", 0.5844, 0.3345, 0.7229], ["O", 0.9771, 0.0356, 0.8562], ["O", 0.4083, 0.6829, 0.7903], ["O", 0.002, 0.9984, 0.7764], ["O", 0.3501, 0.6801, 0.9599], ["Tm", 0.143, 0.1196, 0.6944], ["Al", 0.6894, 0.7351, 0.8192], ["Al", 0.9915, 0.3207, 0.9435], ["O", 0.6588, 0.6658, 0.9046], ["O", 0.3472, 0.527, 0.8422], ["O", 0.1381, 0.8052, 0.6665], ["O", 0.8335, 0.6411, 0.9581], ["N", 0.0029, 0.3153, 0.9032], ["N", 0.5436, 0.0113, 0.6689], ["Tm", 0.5237, 0.7049, 0.9326], ["O", 0.6553, 0.1743, 0.9046], ["O", 0.687, 0.9725, 0.7179], ["Tm", 0.6756, 0.7018, 0.6915], ["O", 0.7829, 0.9773, 0.913], ["Tm", 0.3044, 0.348, 0.9319], ["Tm", 0.8391, 0.0262, 0.7548], ["Tm", 0.7897, 0.4633, 0.6991], ["O", 0.8351, 0.6727, 0.6676], ["O", 0.3579, 0.9898, 0.7137], ["O", 0.7866, 0.1448, 0.7834], ["O", 0.1765, 0.8948, 0.769]]}, "definitions": "The barrier for holes is the channel's valence edge less the insulator's, and that for electrons is the insulator's conduction edge less the channel's. By our own rule, the glass's valence edge passes over one filled level for every 20 anions, which in oxides usually puts it 0.2 to 0.7 eV under the highest, and with nitrogen can put it further. Its conduction edge passes over up to as many empty levels that are spread over fewer than ten atoms.", "run_times": ["r²SCAN and HSE06 on the channel's crystal in our DFT code (4 atoms): 11 s on 16 vCPUs (Intel Xeon).", "melt, quench and vibrations of the glass with PET-MAD, 6 runs (107 atoms): 1,697 to 2,006 s each on 4 vCPUs (AMD EPYC).", "r²SCAN relaxation of the glass in our DFT code, 6 runs (107 atoms): 151 to 962 s each on 16 vCPUs (AMD EPYC, Intel Xeon).", "levels of the glass in our DFT code, once with HSE06 and twice with dielectric-dependent PBE0, 6 runs (107 atoms): 214 to 385 s each on 16 vCPUs (AMD EPYC).", "melt and quench of the insulator on the channel with PET-MAD, 10 runs (288 atoms): 825 to 2,840 s each on 16 vCPUs (AMD EPYC, Intel Xeon).", "r²SCAN relaxation of the stack in our DFT code, 10 runs (378 atoms): 427 to 749 s each on 16 vCPUs (AMD EPYC, Intel Xeon)."]}